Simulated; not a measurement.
{"formula": "C12H18BrNO3", "space_group": "P2_1", "property": "Bader charges", "method": {"name": "r²SCAN+rVV10, with Bader's analysis of the density", "program": "our DFT code", "known_error": "In our tests on over 100 crystals, our DFT code's and VASP's mean charges of an element differed by 0.01 e in the median, and by about 0.3 e at most, in perchlorates, where our DFT code's match a calculation with all the electrons."}, "notes": ["Sites are numbered by element in the order of the structure's list, and are given only where an element's atoms differ by 0.05 e or more.", "A Bader charge is not an oxidation state: in a salt it's usually smaller, and in an alloy it also counts how the atoms share the space.", "Our own script averages the atoms' charges, and gives any maximum of the density on a bond between two like atoms of a non-metal or metalloid to those atoms.", "The remaining notes are on the crystal's structure and ground state.", "In a crystal of molecules, the gap in r²SCAN+rVV10 was typically 35 to 45% narrower than by G₀W₀ in our tests."], "structure": {"cell": {"a": 9.829, "b": 6.13, "c": 10.593, "beta": 93.26}, "sites": [["C", "2a", 0.0105, 0, 0.1231], ["C", "2a", 0.1411, 0.3247, 0.2153], ["C", "2a", 0.1407, 0.129, 0.1327], ["C", "2a", 0.1783, 0.8704, 0.4975], ["C", "2a", 0.1846, 0.6324, 0.4565], ["C", "2a", 0.2396, 0.487, 0.5649], ["C", "2a", 0.2438, 0.1009, 0.0566], ["C", "2a", 0.2396, 0.9481, 0.9491], ["C", "2a", 0.2666, 0.6138, 0.3377], ["C", "2a", 0.2823, 0.0503, 0.8282], ["C", "2a", 0.3755, 0.274, 0.3164], ["C", "2a", 0.4206, 0.634, 0.3611], ["H", "2a", 0.0399, 0.5089, 0.9714], ["H", "2a", 0.0608, 0.5615, 0.8103], ["H", "2a", 0.0298, 0.8275, 0.1439], ["H", "2a", 0.0812, 0.5797, 0.4281], ["H", "2a", 0.118, 0.8865, 0.5805], ["H", "2a", 0.1317, 0.9724, 0.422], ["H", "2a", 0.1429, 0.864, 0.9353], ["H", "2a", 0.1723, 0.4973, 0.6432], ["H", "2a", 0.2033, 0.1661, 0.7955], ["H", "2a", 0.2435, 0.3154, 0.5372], ["H", "2a", 0.2293, 0.7323, 0.2673], ["H", "2a", 0.2801, 0.9345, 0.5221], ["H", "2a", 0.2931, 0.9284, 0.7547], ["H", "2a", 0.3339, 0.2033, 0.067], ["H", "2a", 0.3414, 0.5365, 0.6012], ["H", "2a", 0.378, 0.1388, 0.8442], ["H", "2a", 0.4518, 0.716, 0.4489], ["H", "2a", 0.4678, 0.7116, 0.2824], ["O", "2a", 0.0376, 0.436, 0.2184], ["O", "2a", 0.3943, 0.0809, 0.3072], ["O", "2a", 0.4687, 0.4101, 0.3702], ["N", "2a", 0.2588, 0.3943, 0.2811], ["Br", "2a", 0.3695, 0.6999, 0.9947]], "relaxed_in": "r²SCAN+rVV10", "starting_structure": "a measured one from the Crystallography Open Database"}, "values": {"mean_charges_e": {"C": 0.36, "H": 0.04, "O": -1.19, "N": -1.27, "Br": -0.21}, "charges_of_unlike_sites_e": {"C1": -0.03, "C2": 1.46, "C3": -0.02, "C4": -0.02, "C5": 0.06, "C6": -0.03, "C7": 0.0, "C8": 0.01, "C9": 0.35, "C10": 0.0, "C11": 2.12, "C12": 0.41, "H1": 0.05, "H2": 0.03, "H3": 0.05, "H4": 0.03, "H5": 0.02, "H6": -0.01, "H7": 0.1, "H8": 0.0, "H9": 0.04, "H10": 0.0, "H11": 0.07, "H12": 0.02, "H13": 0.05, "H14": 0.07, "H15": 0.03, "H16": 0.03, "H17": 0.1, "H18": 0.08, "O1": -1.21, "O2": -1.25, "O3": -1.13}, "mean_basin_volumes_Å3": {"C": 8.2, "H": 6.5, "O": 16.2, "N": 11.0, "Br": 38.3}}, "ground_state": {"method": "r²SCAN+rVV10", "program": "our DFT code", "energy_above_hull_meV_per_atom": 182, "magnetic_order": "none"}, "notes_on_the_results": {"notes": ["The remaining notes are on the crystal's structure and ground state.", "Its volume ends 6% smaller than in the measured structure from which it began. The calculation leaves out thermal and zero-point expansion."]}, "run_times": {"this_property": ["Our DFT code, r²SCAN+rVV10 single point with Bader charges (70 atoms, 60 k-points): 24 s on 16 vCPUs (AMD EPYC)."]}}